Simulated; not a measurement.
{"series": "The residual resistivity of Ta (bcc) with Nb on sites of Ta", "what_changes": "their number", "about": "These values are gathered from the members' own records, and the series may have further members that aren't given here. A pair of members is compared in the methods that have both. The methods disagree on it if two put it in opposite orders, each by more than any stated margin, and it's otherwise too close to tell if one is within that margin. Signs are counted likewise. A percentage is null where the mean size is within the margin. Agreement between methods doesn't show that they're right.", "quantities": [{"quantity": "the residual resistivity, in µΩ·cm", "methods_and_checks": ["The Kubo–Greenwood formula on plane-wave DFT in VASP, with our own extrapolation from an added scattering rate η to none, in three random supercells of about 200 sites, with their atoms at rest after relaxations by a learned potential and then PBEsol. The cells' scatter leaves a value unsure by several per cent or more, in all the methods alike, so close members' order is unsure. We didn't calculate whether a crystal would hold so much disorder. We compared about 680 of our results with about 3 defects for each 100 sites, in PBEsol, with the dilute limit by another method and program, which they needn't match exactly. In hosts with ample carriers, about 530 defects with no spin gave a median of 0.99 times that limit, with four fifths between 0.78 and 1.22 times, and all between 0.3 and 2.5. Another 70 weak scatterers, whose limit is under 5 µΩ·cm, gave 0.8 to 2.3 times, and 34 that were run with spin 0.2 to 1.9. In semimetals and other hosts with few carriers, 46 gave 0.1 to 3.3 times. That leaves out the cases that we call unresolved and ten whose guests lay in another place, and no larger amount was compared. The functionals share these errors, so their spread is no bound on them. This method narrowly passed its lab check on crystals. r²SCAN (or PBEsol, for three with moments) was off by a factor of 1.32 on average, where our limit for passing is 1.35, against the measured residual resistivities of 21 crystals with 2 to 26% of vacancies or solutes. It gave 0.6 to 1.3 times the measured value, but 3.5 times for one nitride whose perfect crystal is unstable. It put in the right order all ten pairs that differ only in amount, and whose measured values differ by over 20%. None had interstitials or exchanged atoms, and none was of NiAl, TiN, Ru, Mo, Rh or Ir."], "members": [{"member": "6.0 for each 100 of all its sites", "note": "Spin–orbit coupling, which these values lack, raised the resistivity of a lone defect of their sort by 37% in our other runs.", "r²SCAN": 0.99, "PBEsol": 0.91, "LDA": 0.83}, {"member": "12.0 for each 100 of all its sites", "note": "Spin–orbit coupling, which these values lack, raised the resistivity of a lone defect of their sort by 37% in our other runs.", "r²SCAN": 1.8, "PBEsol": 1.6, "LDA": 1.5}, {"member": "25.0 for each 100 of all its sites", "note": "Spin–orbit coupling, which these values lack, raised the resistivity of a lone defect of their sort by 37% in our other runs.", "r²SCAN": 2.9, "PBEsol": 2.5, "LDA": 2.3}], "agreement": {"margin": 2.0, "all methods": {"on_each_member's_sign": {"agree": 1, "disagree": 0, "too_close_to_tell": 2}, "on_each_pair's_order": {"agree": 0, "disagree": 0, "too_close_to_tell": 3}}, "PBEsol against r²SCAN": {"on_each_member's_sign": {"agree": 1, "disagree": 0, "too_close_to_tell": 2}, "on_each_pair's_order": {"agree": 0, "disagree": 0, "too_close_to_tell": 3}, "mean_difference": -0.227, "mean_absolute_difference_as_percent_of_the_mean_size": null, "mean_absolute_difference_in_changes_between_members_as_percent_of_their_mean_size": null}, "LDA against r²SCAN": {"on_each_member's_sign": {"agree": 1, "disagree": 0, "too_close_to_tell": 2}, "on_each_pair's_order": {"agree": 0, "disagree": 0, "too_close_to_tell": 3}, "mean_difference": -0.353, "mean_absolute_difference_as_percent_of_the_mean_size": null, "mean_absolute_difference_in_changes_between_members_as_percent_of_their_mean_size": null}}}]}